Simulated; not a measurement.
{"formula": "FeN4", "space_group": "C2/m", "property": "relaxed structure and formation energy", "method": {"name": "r²SCAN", "program": "dft", "known_error": "On layered and molecular crystals in our tests, it missed measured formation enthalpies by 0.09 eV per atom on average, and without dispersion forces made volumes 4% too large. Its competing phases and elements may have used any of our builds. Put on one zero, their energies agreed within 0.13 meV per atom in nine of ten, but about one magnetic run in fifty ended in another state."}, "notes": ["A learned potential took the relaxation's first steps, and DFT finished it. No distortion of lower symmetry was looked for, except any that an order of spins or orbitals brings, so the crystal may be unstable against one.", "The hull is built from a list of measured and predicted phases of these elements, in the same method. Most of those were relaxed by a learned potential and then loosely by DFT, which in a few left the potential's cell as it was.", "In our tests the cohesive energies of 22 transition metals missed by 0.4 eV per atom on average, and a compound carries its elements' errors in proportion.", "A label such as N1 counts that element's sites, in the structure's order.", "Our list of phases has no other structure of this formula, so none was compared.", "r²SCAN can give a metal moments that are too large, or that the real one lacks, and can choose the wrong order."], "caution": "Some of these results are doubtful; see the notes after them.", "structure": {"cell": {"a": 3.698, "b": 8.215, "c": 6.195, "beta": 93.63}, "sites": [["Fe", "4i", 0.0299, 0, 0.2165], ["N", "8j", 0.1474, 0.3266, 0.7616], ["N", "8j", 0.2123, 0.3263, 0.2372]], "relaxed_in": "r²SCAN", "before_relaxation": {"source": "a calculated one from the Open Quantum Materials Database", "space_group": "P-1", "cell": {"a": 2.852, "b": 3.744, "c": 3.775, "alpha": 103.55, "beta": 94.4, "gamma": 110.64}, "sites": [["Fe", "1a", 0, 0, 0], ["N", "2i", 0.3581, 0.4935, 0.3476], ["N", "2i", 0.4384, 0.8634, 0.311]]}}, "values": {"formation_energy_eV_per_atom": 0.431, "energy_above_hull_meV_per_atom": 500, "cohesive_energy_eV_per_atom": 4.33, "band_gap_eV": 0.0, "states_at_fermi_level_per_eV_per_atom": 0.08, "unenhanced_sommerfeld_coefficient_mJ_per_K2_per_mol_of_atoms": 0.19, "density_g_per_cm3": 3.96, "volume_Å3_per_atom": 9.39, "magnetic_order": "antiferromagnetic", "kind_of_order_is_decided_in_this_method": true, "net_moment_μB_per_formula_unit": 0.0, "dimensions_of_bonding": 2, "is_polar": false, "nearest_neighbours_Å": {"N–N": 1.33, "Fe–N": 1.86}, "neighbours": {"Fe": "4 N at 1.86 Å and 1 Fe at 2.68 Å [FeN₄ square, angles 79 to 100°]", "N1": "2 N at 1.33 and 1.36 Å (112° apart) and 1 Fe at 1.86 Å", "N2": "2 N at 1.33 and 1.36 Å (113° apart) and 1 Fe at 1.86 Å"}, "lowest_mixture_of_other_formulas": [{"formula": "N2", "space_group": "Pa-3", "share_of_atoms": 0.6, "formation_energy_eV_per_atom": -0.016, "structure_is_from": "the Materials Project"}, {"formula": "FeN", "space_group": "F-43m", "share_of_atoms": 0.4, "formation_energy_eV_per_atom": -0.15, "structure_is_from": "the Materials Project"}], "energy_above_that_mixture_meV_per_atom": 500}, "notes_on_the_results": {"notes": ["The states at the Fermi level are averaged over about 0.1 eV. Its bands overlap so little that this average may be what gives it most of them, so they and the Sommerfeld coefficient are only rough.", "The crystal's relaxation began in space group P-1 with 5 atoms in the primitive cell, and didn't keep that symmetry.", "The strongest bonds, judged by their lengths, form layers, and the shortest contact between those is N–N at 3.27 Å.", "The formation energy is relative to ferromagnetic bcc Fe and N₂ molecules.", "Against the structure on which the magnetic orders were first compared, the lowest one's relaxation strains the crystal by up to 4.2% and shifts atoms by up to 0.23 Å.", "It has no gap, as the valence and conduction bands overlap, by at least 0.07 eV.", "Its bands, in r²SCAN, touch or overlap only slightly, and that functional can close a real gap."]}, "run_times": {"relaxation_and_ground_state": ["r²SCAN single point, 11 runs (5 atoms): from 5 s (972 k-points, light settings) to 17 s (896 k-points, spin-polarised, light settings) on 4 vCPUs, summing to 1.9 min.", "r²SCAN single point, 25 runs (spin-polarised, light settings): from 6 s (5 atoms, 768 k-points) to 20 s (20 atoms, 240 k-points) on 16 vCPUs (AMD EPYC), summing to 4.0 min.", "r²SCAN relaxation (5 atoms, 1,170 k-points, 9 steps): 37 s on 4 vCPUs (Intel Xeon Platinum 8488C).", "r²SCAN relaxation, 12 runs (spin-polarised): from 17 s (5 atoms, 840 k-points, 7 steps) to 1.7 min (20 atoms, 240 k-points, 14 steps) on 16 vCPUs, summing to 9.0 min.", "r²SCAN single point with band energies, 3 runs (20 atoms, 720 k-points, spin-polarised): from 67 s (bands at 60 k-points) to 92 s (bands at 589 k-points) on 16 vCPUs (AMD EPYC), summing to 3.9 min.", "Together these used 4.7 vCPU-hours."]}}